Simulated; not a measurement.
{"formula": "CsRb2SiF7", "space_group": "P4/mbm", "property": "electric field gradients and quadrupole couplings", "method": {"name": "r²SCAN", "program": "dft", "known_error": "In our tests on 74 crystals, 83 quadrupole couplings of various elements lay typically 10% from the measured ones, and within 25% four times in five, though small ones can be far off."}, "notes": ["The gradients are for atoms at rest. Vzz is the tensor's principal value of largest size. A coupling is the size of eQVzz/h, for the isotope's tabulated quadrupole moment Q (Stone, IAEA, INDC(NDS)-0833, 2021). A site's number counts its element's sites in the structure's order.", "The remaining notes are on the crystal's structure and ground state.", "The gap of a halide in r²SCAN is typically 25 to 35% too narrow, by our tests."], "values": {"sites": {"Cs": {"Vzz_1e21_V_per_m2": -5.12, "asymmetry": 0.0, "isotope": "133Cs", "quadrupole_coupling_size_MHz": 0.425, "highest_NQR_line_MHz": 0.091}, "Rb": {"Vzz_1e21_V_per_m2": -1.03, "asymmetry": 0.6, "Vzz_axis": "at right angles to c", "isotope": "87Rb", "quadrupole_coupling_size_MHz": 3.33, "highest_NQR_line_MHz": 1.76}, "Si": {"Vzz_1e21_V_per_m2": -0.43, "asymmetry": 0.55}, "F1": {"Vzz_1e21_V_per_m2": -1.06, "asymmetry": 0.0}, "F2": {"Vzz_1e21_V_per_m2": 11.0, "asymmetry": 0.05}, "F3": {"Vzz_1e21_V_per_m2": 11.5, "asymmetry": 0.06}}}, "structure": {"cell": {"a": 8.031, "c": 5.859}, "sites": [["Cs", "2a", 0, 0, 0], ["Rb", "4h", 0.1935, 0.6935, 0.5], ["Si", "2d", 0, 0.5, 0], ["F", "2b", 0, 0, 0.5], ["F", "4g", 0.1488, 0.6488, 0], ["F", "8k", 0.3948, 0.8948, 0.2068]], "relaxed_in": "r²SCAN", "starting_structure": "a measured one from the Crystallography Open Database"}, "ground_state": {"method": "r²SCAN", "program": "dft", "energy_above_hull_meV_per_atom": 0, "magnetic_order": "none"}, "run_times": {"this_property": ["r²SCAN single point with electric field gradients (22 atoms, 175 k-points): 18 s on 4 vCPUs (AMD EPYC)."]}}